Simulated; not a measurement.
{"formula": "Ti5CuZn4", "space_group": "Pmma", "property": "magnetic ground state among collinear orders", "method": {"name": "r²SCAN", "program": "dft", "known_error": "On metals with no moment on V to Ni or in an f shell in our tests, it told rightly whether a magnet has a net moment or is an antiferromagnet in 4 of 7, gave moments to 7 of 18 that have no magnetic order, and made weak magnets' moments several times too large. Its competing phases and elements may have used any of our builds. Put on one zero, their energies agreed within 0.13 meV per atom in nine of ten, but about one magnetic run in fifty ended in another state."}, "notes": ["The moments are spins alone, and a site's is that within a sphere whose radius is about 0.4 of its atom's shortest bond.", "A label such as Ti1 counts that element's sites, in the structure's order.", "r²SCAN can give a metal moments that are too large, or that the real one lacks, and can choose the wrong order."], "caution": "Some of these results are doubtful; see the notes after them.", "values": {"magnetic_order": "antiferromagnetic", "kind_of_order_is_decided_in_this_method": false, "net_moment_μB_per_formula_unit": 0.0, "site_moments_μB": {"Ti1": [0.9, -0.9], "Ti2": [0.89, -0.89], "Ti3": [0.85, -0.85], "Cu": [0.04, -0.04]}}, "structure": {"cell": {"a": 4.436, "b": 14.586, "c": 4.706}, "sites": [["Ti", "2e", 0.25, 0, 0.1809], ["Ti", "4k", 0.25, 0.2023, 0.1828], ["Ti", "4k", 0.25, 0.4055, 0.1881], ["Cu", "2f", 0.25, 0.5, 0.6686], ["Zn", "4k", 0.25, 0.1009, 0.6743], ["Zn", "4k", 0.25, 0.3042, 0.677]], "relaxed_in": "r²SCAN", "starting_structure": "a calculated one from the Alexandria database"}, "ground_state": {"method": "r²SCAN", "program": "dft", "energy_above_hull_meV_per_atom": 31}, "notes_on_the_results": {"notes": ["By their coarse meshes of k-points, the list's energies can be several meV off.", "The crystal's relaxation began in space group P4/mmm with 10 atoms in the primitive cell, and didn't keep that symmetry.", "The magnetic order is undecided, since the lowest states are too close to rank with confidence. One of them has a net moment of 1.0 μB per formula unit, and the values are for another. Spins are parallel out to 2.96 Å, and opposed in all of the Ti3–Ti3 pairs at 3.68 Å and in all of the Ti2–Ti2 pairs at 3.72 Å. The spins form (001) layers 1.7 to 3.0 Å apart, two up and two down. In the usual tetragonal axes of the undistorted crystal, they are (110) layers.", "This is the lowest state found from 42 collinear starts. The list's distances and energies, per Ti, are from rougher runs with fewer k-points, on one structure from earlier in the search, far from the final one. With the two compared states relaxed and with the full k-points, this state lies 23 meV per Ti below parallel spins. The order that is lowest in the list ends 24 meV per Ti above this one. The list leaves out further states, from +29 up.", "This order ends lower than in the list, after a relaxation that strains the crystal by up to 3.0% and shifts atoms by up to 0.37 Å."]}}